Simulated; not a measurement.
{"formula": "BiIn2SbTe4", "space_group": "P2/m", "property": "phonon spectrum", "method": {"name": "harmonic phonons by finite displacements in r²SCAN+rVV10", "program": "The DFT code for the forces and phonopy 4.13 for the interpolation, with our own scripts for the force constants and sums", "known_error": "In our tests on crystals that r²SCAN makes metals without moments, the entropy at 298 K was typically 2% from the measured one and at worst 13% too low (13 crystals), the highest optical frequency at Γ, without any longitudinal shift, typically 4% and at worst 14% (14), and the zone's boundary wasn't tested."}, "notes": ["The force constants are from frozen waves at 8 distinct wavevectors, on a superlattice that is at least 8 Å across.", "The electrons are smeared by 0.15 eV, which weakens any anomaly that comes from the Fermi surface.", "The sums over the modes are given whether or not the crystal survives to each temperature, and leave out anharmonicity, thermal expansion and the electrons' part.", "The k-points can move a metal's low modes far: in our tests a denser mesh raised one by half in one metal, and made a large imaginary one real in another.", "An instability that the Fermi surface causes between the calculated wavevectors could be missed, as could a weak one to a uniform strain.", "The Debye temperature is that of a Debye spectrum with the same mean frequency, and can lie far from the usual one, which rests on the sound waves.", "Wavevectors q are in the reciprocal axes of the conventional cell.", "The vibrations are calculated without spin–orbit coupling, which can shift them with such heavy atoms."], "caution": "Some of these results are doubtful; see the notes after them.", "values": {"has_imaginary_modes": false, "highest_frequency_cm-1": 138, "optical_frequencies_at_gamma_cm-1": [17, 27, 36, 36, 49, 55, 63, 64, 70, 71, 83, 84, 85, 85, 92, 95, 97, 97, 106, 113, 117], "frequencies_at_zone_boundary_cm-1": {"q = (1/2, 0, 1/2)": [26, 26, 29, 30, 38, 42, 52, 63, 70, 71, 76, 78, 82, 83, 85, 86, 88, 94, 94, 96, 99, 102, 108, 114], "q = (1/2, 1/2, 1/2)": [34, 35, 35, 38, 47, 49, 55, 58, 62, 65, 75, 79, 80, 86, 88, 89, 94, 94, 96, 97, 98, 106, 112, 117], "q = (0, 0, 1/2)": [34, 34, 46, 50, 52, 53, 54, 57, 60, 69, 71, 72, 82, 85, 88, 90, 97, 98, 98, 102, 103, 113, 119, 138], "q = (0, 1/2, 0)": [38, 41, 42, 45, 48, 50, 55, 64, 76, 80, 80, 81, 83, 86, 90, 91, 93, 94, 96, 96, 96, 101, 103, 113], "q = (1/2, 0, 0)": [39, 42, 43, 47, 51, 54, 56, 58, 61, 63, 66, 68, 86, 88, 90, 95, 98, 99, 100, 102, 108, 116, 119, 131], "q = (0, 1/2, 1/2)": [45, 51, 52, 55, 58, 59, 60, 61, 66, 66, 67, 71, 80, 89, 91, 93, 97, 99, 100, 105, 107, 107, 112, 117], "q = (1/2, 1/2, 0)": [46, 47, 51, 54, 56, 57, 58, 61, 68, 71, 72, 72, 78, 86, 87, 89, 91, 92, 101, 102, 104, 112, 117, 120]}, "dispersion_cm-1": {"(ζ, 0, 0)": {"ζ = 0": [0, 0, 0, 17, 27, 36, 36, 49, 55, 63, 64, 70, 71, 83, 84, 85, 85, 92, 95, 97, 97, 106, 113, 117], "ζ = 1/8*": [13, 14, 18, 31, 38, 38, 45, 49, 60, 62, 64, 69, 70, 83, 85, 86, 86, 92, 95, 97, 98, 102, 116, 122], "ζ = 1/4*": [24, 25, 34, 38, 45, 52, 53, 59, 61, 63, 67, 69, 74, 82, 86, 87, 90, 94, 97, 100, 101, 102, 119, 130], "ζ = 3/8*": [34, 35, 41, 47, 50, 52, 56, 60, 60, 62, 71, 72, 77, 86, 90, 91, 97, 100, 100, 101, 104, 107, 120, 132], "ζ = 1/2": [39, 42, 43, 47, 51, 54, 56, 58, 61, 63, 66, 68, 86, 88, 90, 95, 98, 99, 100, 102, 108, 116, 119, 131]}, "(0, ζ, 0)": {"ζ = 0": [0, 0, 0, 17, 27, 36, 36, 49, 55, 63, 64, 70, 71, 83, 84, 85, 85, 92, 95, 97, 97, 106, 113, 117], "ζ = 1/8*": [12, 23, 33, 37, 41, 42, 49, 51, 59, 62, 64, 69, 70, 82, 85, 85, 85, 91, 95, 96, 96, 105, 110, 112], "ζ = 1/4*": [23, 39, 47, 50, 55, 56, 56, 62, 64, 67, 69, 76, 79, 80, 85, 86, 90, 91, 94, 94, 97, 100, 103, 104], "ζ = 3/8*": [32, 44, 45, 49, 52, 53, 54, 62, 73, 78, 80, 82, 82, 85, 87, 88, 93, 93, 95, 95, 97, 98, 101, 106], "ζ = 1/2": [38, 41, 42, 45, 48, 50, 55, 64, 76, 80, 80, 81, 83, 86, 90, 91, 93, 94, 96, 96, 96, 101, 103, 113]}, "(0, 0, ζ)": {"ζ = 0": [0, 0, 0, 17, 27, 36, 36, 49, 55, 63, 64, 70, 71, 83, 84, 85, 85, 92, 95, 97, 97, 106, 113, 117], "ζ = 1/8*": [8, 12, 16, 33, 37, 39, 43, 49, 61, 62, 66, 69, 69, 82, 86, 86, 87, 92, 95, 96, 97, 103, 117, 121], "ζ = 1/4*": [18, 22, 30, 41, 41, 53, 54, 61, 62, 64, 67, 67, 75, 84, 85, 87, 91, 93, 94, 98, 99, 105, 120, 129], "ζ = 3/8*": [29, 30, 41, 47, 47, 56, 57, 59, 61, 63, 75, 76, 77, 85, 86, 87, 93, 96, 99, 100, 102, 109, 120, 136], "ζ = 1/2": [34, 34, 46, 50, 52, 53, 54, 57, 60, 69, 71, 72, 82, 85, 88, 90, 97, 98, 98, 102, 103, 113, 119, 138]}}, "density_of_states": {"bin_width_cm-1": 10, "percent_of_modes": [0, 0, 2, 5, 10, 13, 9, 11, 14, 17, 11, 5, 1, 0]}, "mean_frequency_cm-1": 76, "mean_frequency_by_element_cm-1": {"Bi": 63, "In": 68, "Sb": 76, "Te": 83}, "debye_temperature_of_the_mean_frequency_K": 146, "widest_gap_cm-1": 0, "zero_point_energy_meV_per_atom": 14.1, "vibrational_free_energy_meV_per_atom": {"50 K": 12, "100 K": 2, "200 K": -34, "298 K": -82, "600 K": -273, "1000 K": -588}, "vibrational_entropy_J_per_K_mol_atoms": {"50 K": 11.7, "100 K": 25.6, "200 K": 41.9, "298 K": 51.6, "600 K": 69.0, "1000 K": 81.7}, "isochoric_heat_capacity_J_per_K_mol_atoms": {"50 K": 16.9, "100 K": 22.4, "200 K": 24.3, "298 K": 24.6, "600 K": 24.9, "1000 K": 24.9}, "isochoric_specific_heat_at_298_K_J_per_g_K": 0.184, "mean_on_site_force_constant_N_per_m": {"Bi": 58, "In": 34, "Sb": 47, "Te": 56}, "rms_displacement_along_one_axis_at_298_K_Å": null, "rms_displacement_along_one_axis_at_0_K_Å": null, "rms_displacement_by_axis_at_298_K_Å": null}, "structure": {"cell": {"a": 7.767, "b": 4.486, "c": 7.802, "beta": 109.41}, "sites": [["Bi", "1a", 0, 0, 0], ["In", "1f", 0, 0.5, 0.5], ["In", "1g", 0.5, 0, 0.5], ["Sb", "1e", 0.5, 0.5, 0], ["Te", "2m", 0.2565, 0, 0.7588], ["Te", "2n", 0.252, 0.5, 0.2438]], "relaxed_in": "r²SCAN+rVV10", "starting_structure": "a calculated one from the Alexandria database"}, "ground_state": {"method": "r²SCAN+rVV10", "program": "dft", "energy_above_hull_meV_per_atom": 84, "magnetic_order": "none"}, "notes_on_the_results": {"notes": ["No mode is imaginary at the wavevectors that were calculated. Between them the interpolation dips to 5i cm⁻¹ in a few modes, which is probably its own error. Calculated directly at q = (1/8, 0, 1/8), where it gave 5i, the lowest mode is 11 cm⁻¹.", "The zone's boundary is listed only where a wave doubles the cell. The softest mode there has 50% of its kinetic energy on Bi, 30% on Te and 20% on In, and moves the atoms mostly along b. Bi moves furthest.", "The spectrum has no gap wider than 6 cm⁻¹.", "The displacements are unsettled and may be far off, and the sums at 50 to 200 K are less sure than the rest, since they rest on the longest waves, which the interpolation makes too soft.", "It's calculated as a metal, without LO–TO splitting, so if the real crystal has a gap, the top of each band of modes may be too low.", "The dispersion's lines are in the reciprocal axes of the conventional cell, and run from Γ up to the wave that doubles the primitive cell. A point with * is interpolated, which is least sure for the lowest branches, and can make a real mode imaginary. On a superlattice under 10 Å across, a low mode with * can be off by half or more, as one was in our test of HfVGe. Here the interpolation may well make the lowest modes too soft.", "The remaining notes are on the crystal's structure and ground state.", "The ground state's bands, in r²SCAN+rVV10, touch or overlap only slightly, and that functional can close a real gap.", "Spin–orbit coupling takes the ground state's density of states at the Fermi level from 0.04 to 0.09 per eV per atom."]}, "run_times": {"this_property": ["r²SCAN+rVV10 single point, 87 runs: from 12 s (8 atoms, 384 k-points) to 9.4 min (64 atoms, 48 k-points) on 16 vCPUs, summing to 2.0 h.", "phonopy, phonon spectrum and thermal properties from given force constants (8 atoms): 2 s on 4 vCPUs (AMD EPYC).", "phonopy, phonon density of states from given force constants (8 atoms): 2 s on 4 vCPUs (AMD EPYC).", "phonopy, phonon dispersion from given force constants (8 atoms): 1 s on 4 vCPUs (AMD EPYC).", "Together these used 32 vCPU-hours."]}}